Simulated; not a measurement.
{"formula": "Mn2Pd5In", "space_group": "Pbam", "property": "electric field gradients and quadrupole couplings", "method": {"name": "r²SCAN", "program": "our DFT code", "known_error": "In our tests on 74 crystals, none a known magnet or with a U, 83 quadrupole couplings lay typically 10% from the measured ones, but small ones can be far off, and in four salts with nearly degenerate d orbitals Fe's Mössbauer splittings were mostly 1.6 to 3 times too large."}, "notes": ["The gradients are for atoms at rest. Vzz is the tensor's principal value of largest size. A coupling is the size of eQVzz/h, for the isotope's tabulated quadrupole moment Q (Stone, IAEA, INDC(NDS)-0833, 2021). A site's number counts its element's sites in the structure's order.", "Spin–orbit coupling is left out, which can move the gradients at and beside In. In our tests it moved some heavy elements' by next to nothing, and Bi's in Bi₂Se₃ by over half.", "The gradients are those of the magnetic state, whose order, uneven filling of the orbitals or slight distortion can give a site a gradient or an asymmetry that the structure's symmetry forbids. Where it makes a site's atoms differ, the largest is given. An NQR line leaves out the hyperfine field of that order, which would split it.", "The remaining notes are on the crystal's structure and ground state.", "r²SCAN can give a metal moments that are too large, or that the real one lacks, and can choose the wrong order."], "caution": "Some of these results are doubtful; see the notes after them.", "values": {"sites": {"Mn": {"Vzz_1e21_V_per_m2": -0.95, "asymmetry": 0.63, "isotope": "55Mn", "quadrupole_coupling_size_MHz": 7.61, "highest_NQR_line_MHz": 2.14}, "Pd1": {"Vzz_1e21_V_per_m2": 5.33, "asymmetry": 0.69, "isotope": "105Pd", "quadrupole_coupling_size_MHz": 85.0, "highest_NQR_line_MHz": 23.7}, "Pd2": {"Vzz_1e21_V_per_m2": 3.79, "asymmetry": 0.92, "isotope": "105Pd", "quadrupole_coupling_size_MHz": 60.5, "highest_NQR_line_MHz": 16.2}, "Pd3": {"Vzz_1e21_V_per_m2": -4.3, "asymmetry": 0.19, "isotope": "105Pd", "quadrupole_coupling_size_MHz": 68.5, "highest_NQR_line_MHz": 20.4}, "In": {"Vzz_1e21_V_per_m2": 4.69, "asymmetry": 0.97, "Vzz_axis": "at 82° to its shortest bond (to Pd)", "isotope": "115In", "quadrupole_coupling_size_MHz": 87.5, "highest_NQR_line_MHz": 13.4}}}, "structure": {"cell": {"a": 5.536, "b": 10.956, "c": 4.085}, "sites": [["Mn", "4g", 0.1977, 0.1375, 0], ["Pd", "2b", 0, 0, 0.5], ["Pd", "4g", 0.2149, 0.382, 0], ["Pd", "4h", 0.0516, 0.7474, 0.5], ["In", "2d", 0, 0.5, 0.5]], "relaxed_in": "r²SCAN", "starting_structure": "a calculated one from the Alexandria database"}, "ground_state": {"method": "r²SCAN", "program": "our DFT code", "energy_above_hull_meV_per_atom": 1, "magnetic_order": "ferromagnetic"}, "notes_on_the_results": {"notes": ["By Löwdin's projections, In's p orbital along the axis of Vzz holds 0.82 electrons, and the two across it 0.83 each on average. These counts move charge from anions to cations, so they compare only between sites with like neighbours, and to about 0.03 electron. In our tests an imbalance of under 0.2 electron followed the gradient poorly.", "The gradient at Pd1, Pd2 and Pd3 is what is left of large parts that cancel. In our repeats of gradients over 0.3 × 10²¹ V/m² that passed our other checks, our DFT code's and VASP's sizes differed by over a quarter at 3 of 36 sites of Pd and 12 of 55 of Pt.", "At Mn, Pd1, Pd2 and Pd3, a coarser mesh of k-points may change the gradient by up to a quarter, or by 0.04 × 10²¹ V/m² where it is small.", "Where the asymmetry is near 1, Vzz's sign and axis say little."]}, "run_times": {"this_property": ["Our DFT code, r²SCAN single point with electric field gradients, 2 runs (16 atoms, spin-polarised): 38 s (378 k-points) and 2.5 min (704 k-points) on 16 vCPUs.", "Our DFT code, r²SCAN single point (16 atoms, 360 k-points, spin-polarised): 89 s on 16 vCPUs (AMD EPYC).", "Together these used 75 vCPU-minutes."]}}